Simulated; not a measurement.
{"formula": "Cu3TiO4", "space_group": "C2/m", "property": "spontaneous polarisation and its reversal", "method": {"name": "the symmetry of the structure as r²SCAN+U (U = 1.4 eV on Ti) relaxed it, within 0.03 Å", "program": "dft", "known_error": "A shallow polar well can be lost in this method, as that of SbSI, a real ferroelectric, was in our tests."}, "notes": ["The remaining notes are on the crystal's structure and ground state.", "r²SCAN binds monovalent Cu in oxides too weakly against divalent Cu and the metal, by about 0.1 eV for each Cu atom in our test against measurement. So it makes Cu₂O unstable against CuO and Cu, though the real one is stable.", "r²SCAN+U can choose the wrong magnetic order, or give one to a crystal that really has none."], "caution": "The crystal's structure or ground state is in some doubt; see the notes after the results.", "structure": {"cell": {"a": 11.684, "b": 2.943, "c": 5.774, "beta": 106.95}, "sites": [["Cu", "2a", 0, 0, 0], ["Cu", "4i", 0.2657, 0, 0.7066], ["Ti", "2d", 0, 0.5, 0.5], ["O", "4i", 0.1042, 0, 0.6555], ["O", "4i", 0.4291, 0, 0.7792]], "relaxed_in": "r²SCAN+U (U = 1.4 eV on Ti)", "starting_structure": "a calculated one from the Alexandria database"}, "values": {"spontaneous_polarisation_μC_per_cm2": 0}, "ground_state": {"method": "r²SCAN+U", "program": "dft", "energy_above_hull_meV_per_atom": 36, "magnetic_order": "ferromagnetic", "kind_of_order_is_decided_in_this_method": false}, "notes_on_the_results": {"notes": ["The polar starting structure relaxes into one that isn't polar, and so has nothing to reverse.", "The remaining notes are on the crystal's structure and ground state.", "The crystal's relaxation began in space group Cm with 8 atoms in the primitive cell, and ended within 0.03 Å of the higher symmetry of space group C2/m.", "The magnetic order is undecided, since the lowest states are too close to rank with confidence.", "The gap depends on the order: in r²SCAN+U and on the same k-points, another state, with opposed spins and no net moment, has a gap that is 0.17 eV wider.", "The crystal has moments on Cu, which has no U, and in our tests on such compounds the gap in r²SCAN+U was typically a third of HSE06's."]}}